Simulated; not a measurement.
{"formula": "Ba3CaBi2O9", "space_group": "P-3m1", "property": "spin–orbit splittings at the band edges", "method": {"name": "r²SCAN with spin–orbit coupling", "program": "dft", "known_error": "In our tests on 11 semiconductors with no atom heavier than tellurium, r²SCAN's split-off energies were typically 5% under the measured ones (in Carrier and Wei, arXiv:cond-mat/0403409), while its gaps are usually too narrow, and its spin splittings have had only one test against measurement (Sakano et al., arXiv:1205.3005)."}, "notes": ["The bands, and so the gap, were made self-consistent with spin–orbit coupling, with no atom moved.", "The crystal has an inversion, which with time reversal keeps every level twofold, so no band's spins are split."], "caution": "The crystal's structure or ground state is in some doubt; see the notes after the results.", "values": {"r²SCAN_gap_without_the_coupling_eV": 0.54, "r²SCAN_gap_with_the_coupling_eV": 0.54, "valence_top_at": "A", "conduction_bottom_at": "Γ", "valence_spin_splitting_meV": 0, "valence_spin_splitting_coefficient_α_eV_Å": 0, "conduction_spin_splitting_meV": 0, "conduction_spin_splitting_coefficient_α_eV_Å": 0}, "structure": {"cell": {"a": 6.065, "c": 7.454}, "sites": [["Ba", "1a", 0, 0, 0], ["Ba", "2d", "1/3", "2/3", 0.3392], ["Ca", "1b", 0, 0, 0.5], ["Bi", "2d", "1/3", "2/3", 0.8301], ["O", "3e", 0.5, 0, 0], ["O", "6i", 0.1716, 0.8284, 0.6794]], "relaxed_in": "r²SCAN", "starting_structure": "a calculated one from the Alexandria database"}, "ground_state": {"method": "r²SCAN", "program": "dft", "energy_above_hull_meV_per_atom": 7, "magnetic_order": "none"}, "notes_on_the_results": {"notes": ["Without the coupling, neither edge is a threefold level that lies clear of the other bands, so no split-off energy is given.", "The remaining notes are on the crystal's structure and ground state.", "The crystal lies 7 meV per atom above another structure of this formula, one from the Materials Project in space group Immm.", "At its size, the gap in r²SCAN is typically 20 to 40% too narrow, by our tests, and can be under half the real one."]}, "run_times": {"this_property": ["r²SCAN+SOC single point with band energies (15 atoms, 100 k-points, with a search for the band edges over many further k-points): 15 s on 16 vCPUs (AMD EPYC)."]}}